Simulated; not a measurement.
{"formula": "Ag3In2Ga", "space_group": "Cmcm", "property": "relaxed structure and formation energy", "method": {"name": "r²SCAN", "program": "dft", "known_error": "On alloys and other crystals with few anions or none in our tests, it missed measured formation enthalpies by 0.05 eV per atom and volumes by 1.5% on average. Its competing phases and elements may have used any of our builds. Put on one zero, their energies agreed within 0.13 meV per atom in nine of ten, but about one magnetic run in fifty ended in another state."}, "notes": ["A learned potential took the relaxation's first steps, and DFT finished it. No distortion of lower symmetry was looked for, except any that an order of spins or orbitals brings, so the crystal may be unstable against one.", "The hull is built from a list of measured and predicted phases of these elements, in the same method. Most of those were relaxed by a learned potential and then loosely by DFT, which in a few left the potential's cell as it was.", "In our tests the cohesive energies of 22 transition metals missed by 0.4 eV per atom on average, and a compound carries its elements' errors in proportion.", "The states at the Fermi level are averaged over about 0.1 eV.", "A label such as Ag1 counts that element's sites, in the structure's order.", "The formation energy is relative to fcc Ag, tetragonal In and α-Ga.", "Our list of phases has no other structure of this formula, so none was compared."], "values": {"formation_energy_eV_per_atom": 0.021, "energy_above_hull_meV_per_atom": 69, "cohesive_energy_eV_per_atom": 2.69, "band_gap_eV": 0.0, "states_at_fermi_level_per_eV_per_atom": 0.35, "unenhanced_sommerfeld_coefficient_mJ_per_K2_per_mol_of_atoms": 0.81, "density_g_per_cm3": 8.46, "volume_Å3_per_atom": 20.38, "magnetic_order": "none", "dimensions_of_bonding": 3, "is_polar": false, "nearest_neighbours_Å": {"Ag–Ga": 2.75, "Ag–Ag": 2.8, "Ag–In": 2.87}, "neighbours": {"Ag1": "2 Ga at 2.75 Å, 4 Ag (2 at 2.80 and 2 at 3.59 Å) and 4 In at 2.90 Å", "Ag2": "4 Ag (2 at 2.80, 1 at 2.96 and 1 at 3.59 Å), 2 Ga at 2.82 Å and 4 In (2 at 2.87 and 2 at 2.93 Å)", "In": "6 Ag (2 at 2.87, 2 at 2.90 and 2 at 2.93 Å), 3 In (2 at 3.26 and 1 at 3.53 Å) and 3 Ga (1 at 3.31 and 2 at 3.35 Å)", "Ga": "6 Ag (2 at 2.75 and 4 at 2.82 Å) and 6 In (2 at 3.31 and 4 at 3.35 Å)"}, "lowest_mixture_of_other_formulas": [{"formula": "Ag3In", "space_group": "Pmmn", "share_of_atoms": 0.533, "formation_energy_eV_per_atom": -0.054, "structure_is_by_analogy": true}, {"formula": "AgIn2", "space_group": "Fm-3m", "share_of_atoms": 0.3, "formation_energy_eV_per_atom": -0.066, "structure_is_by_analogy": true}, {"formula": "Ga", "share_of_atoms": 0.167}], "energy_above_that_mixture_meV_per_atom": 69}, "structure": {"cell": {"a": 10.14, "b": 8.625, "c": 5.593}, "sites": [["Ag", "4a", 0, 0, 0], ["Ag", "8e", 0.3541, 0, 0], ["In", "8g", 0.174, 0.2113, 0.25], ["Ga", "4c", 0, 0.7258, 0.25]], "relaxed_in": "r²SCAN", "before_relaxation": {"source": "a calculated one from the Alexandria database", "space_group": "Cmcm", "cell": {"a": 10.354, "b": 8.53, "c": 5.753}, "sites": [["Ag", "4a", 0, 0, 0], ["Ag", "8e", 0.3547, 0, 0], ["In", "8g", 0.1745, 0.2088, 0.25], ["Ga", "4c", 0, 0.7248, 0.25]]}}, "notes_on_the_results": {"notes": ["The AgIn₂ in the mixture lies 19 meV per atom below a measured form, which is in space group I4/mcm (COD 1509415).", "No lower state came from starting with parallel spins."]}, "run_times": {"relaxation_and_ground_state": ["The learned potential PET-MAD, first guess at the structure, which DFT may not use (12 atoms): 9 s on 4 vCPUs (Intel Xeon).", "r²SCAN single point, 5 runs (12 atoms): from 16 s to 38 s (both of those: 128 k-points, spin-polarised, light settings) on 4 vCPUs, summing to 2.1 min.", "r²SCAN relaxation, 2 runs (12 atoms): 12 s (180 k-points, 5 steps) and 21 s (360 k-points, 7 steps) on 16 vCPUs (AMD EPYC).", "r²SCAN single point with band energies (12 atoms, 180 k-points, bands at 171 k-points): 15 s on 16 vCPUs (Intel Xeon).", "Together these used 22 vCPU-minutes."]}}